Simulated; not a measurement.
{"formula": "Pt3Ag", "space_group": "R-3m", "property": "orbital make-up of the electronic states", "method": {"name": "r²SCAN, with Löwdin's projections of the states", "program": "our DFT code", "known_error": "In our tests on 61 crystals, our DFT code and VASP agreed within 0.05 eV on a centre and 1 point on a share nine times in ten, but another choice of orbitals often changes a share by 10 to 60% of itself, and typically moves a centre by 0.1 eV, or by 0.3 for an early metal's d and 0.7 for a metal's p."}, "notes": ["Our DFT code projects the states on free atoms' orbitals, made orthogonal by Löwdin's method, and our own script averages over energy, so counts and shares are approximate.", "A shell's centre is the mean energy of the middle 80% of its filled states, over all its element's atoms, and its marks are the means around their 10% and 90% points. Its count includes its share of the bonds, so a formally empty shell has one too.", "Energies are from the Fermi level, and states are counted down to −12 eV. A shell may have gaps between its marks, so its centre is a mean and needn't be a level. Weight in a distant band can pull a mark far out, and the centre too.", "Densities of states are of both spins, and are converged to about 5%, except beside narrow peaks and in dips. Those at the Fermi level are averaged over about 0.1 eV, so beside a steep edge they take in its tail.", "The rest of the states lies in shells that aren't named, such as most elements' outer s, or in no orbital, as between the atoms. Most metals' empty p shells aren't projected on, so their neighbours' counts and shares take in part of that weight.", "These states are calculated without spin–orbit coupling, which would split Pt 5d."], "structure": {"cell": {"a": 2.769, "c": 28.272}, "sites": [["Pt", "3a", 0, 0, 0], ["Pt", "6c", 0, 0, 0.251], ["Ag", "3b", 0, 0, 0.5]], "relaxed_in": "r²SCAN", "starting_structure": "a calculated one from the Alexandria database"}, "values": {"filled_shells": {"Pt 5d": {"electrons_per_atom": 9.0, "centre_eV": -3.16, "lower_mark_eV": -5.9, "upper_mark_eV": -0.6}, "Ag 4d": {"electrons_per_atom": 9.8, "centre_eV": -4.5, "lower_mark_eV": -6.1, "upper_mark_eV": -2.5}}, "states_at_the_fermi_level_per_eV_per_atom": 1.01, "mean_states_per_eV_per_atom_in_ranges_from_the_fermi_level": {"−1.5 to 0 eV": 1.16, "−0.3 to 0 eV": 1.26, "0 to 0.3 eV": 1.01, "0 to 1.5 eV": 0.44}, "shares_at_the_fermi_level_percent": {"Pt 5d": 91, "Ag 4d": 2, "the rest": 7}, "states_at_the_fermi_level_per_eV_per_atom_of_its_element": {"Pt 5d": 1.22, "Ag 4d": 0.091}}, "ground_state": {"method": "r²SCAN", "program": "our DFT code", "energy_above_hull_meV_per_atom": 28, "magnetic_order": "none"}, "notes_on_the_results": {"notes": ["Within 1.5 eV of the Fermi level the density of states, per eV and atom and averaged over about 0.1 eV, is highest (1.43) at −0.25 eV. Within 1.5 eV of the Fermi level it is lowest (0.27) at the upper end of that range."]}, "run_times": {"this_property": ["Our DFT code, r²SCAN single point with density of states (4 atoms, 15×15×15 k-mesh, 27×27×27 k-mesh for the density of states): 22 s on 16 vCPUs (AMD EPYC)."]}}